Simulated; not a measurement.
{"material": "amorphous Zr₆₇Si₃₃ oxide", "family": "amorphous high-κ oxides", "design": {"base": "Zr", "second": "Si", "second_percent": 33, "third": null, "third_percent": 0, "fourth": null, "fourth_percent": 0, "nitrogen": 0}, "nominal_atomic_percent": {"O": 66.67, "Si": 11.0, "Zr": 22.33}, "method": "One cell of this glass, which learned potentials quenched from the melt and DFT then relaxed. One cell's values scatter about the glass's. Springs kept the hot anions from pairing. So fast a quench leaves more disorder than a real glass has, and the composition may really crystallise or unmix. VASP then calculated the cells in r²SCAN+rVV10 at one k-point, without spin. A cell counts as relaxed if no force is over 0.15 eV/Å. A learned potential proposes how the ions follow a strain or a field, and directions in which it slides are pinned. That can leave one cell's modulus a fifth too high. The moduli are Voigt's averages, an upper bound. Neighbours are counted within 1.32 times the cation's usual distance to its three nearest anions, and their means are over the cations. The mean bond length averages each kind of bond's median. The formation energy is from the elements' crystals and molecules, whose runs had their own cutoff and k-meshes, with no correction. The electrons' responses are plain r²SCAN's. The spectrum is of independent electrons on a finer mesh, with the empty bands raised by HSE06's shift. Tauc's line is fitted where α is 30,000 to 200,000 per cm, and no gap is given where it ends well below the cells' lowest transitions. The index is at 633 nm, from ε∞ in a finite field, with that spectrum's dispersion.", "check_against_measurements": {"summary": "Against measurements on dense films and bulk glasses of oxides and oxynitrides, this method's mean error, and its root-mean-square error in a change, were: density 1% low and 5% (45 cases); Young's modulus 18% low and 21% (29 cases); index 1% high and 3% (34 cases); dielectric constant κ 3% low and 37% (76 cases); Tauc gap 13% low and 23% (31 cases, and 1 with no value). Over amorphous materials of all sorts, they were 1% high and 2% for 50 bond lengths, and 1% high and 13% for 53 coordination numbers. No formation energy or thermal conductivity was compared.", "properties": {"density": {"bar": "met", "least_change_taken_as_resolved": "12%"}, "Young's modulus": {"bar": "missed, with an error in a change of 21% (23% among films), against a bar of 11% and 64% for predicting no change", "least_change_taken_as_resolved": "26%"}, "refractive index": {"bar": "missed, with an error in a change of 4.1% among films, against a bar of 3.5% and 19% for predicting no change", "least_change_taken_as_resolved": "7%"}, "dielectric constant κ": {"bar": "missed, with an error in a change of 37% (45% among films), against a bar of 15% and 90% for predicting no change", "least_change_taken_as_resolved": "57%"}, "Tauc gap": {"bar": "missed, with an error in a change of 23%, against a bar of 9% and 39% for predicting no change", "least_change_taken_as_resolved": "26%"}, "mean bond length": {"bar": "missed, with an error in a change of 2.7% among films, against a bar of 2% and 22% for predicting no change", "least_change_taken_as_resolved": "4%"}, "mean coordination number": {"bar": "missed, with an error in a change of 13% (15% among films), against a bar of 10% and 69% for predicting no change", "least_change_taken_as_resolved": "17%"}}}, "known_limit": "In the comparison with measurements, five of nine films with much La or Zr had a calculated κ of 1.6 to 1.8 times the measured one, though two of LaLuO₃ had a third too little. So a rise in κ that comes from adding either may not be real.", "atoms_in_the_cell": {"O": 66, "Si": 11, "Zr": 22}, "density_g_per_cm3": 4.376, "youngs_modulus_gpa": 94.931, "mean_coordination": 5.545, "mean_bond_length_angstrom": 2.018, "formation_energy_ev_per_atom": -3.397, "static_dielectric_constant": 14.984, "refractive_index": 1.952, "tauc_gap_ev": 5.4, "bulk_modulus_gpa": 59.32, "shear_modulus_gpa": 38.487, "electronic_dielectric_constant": 3.703, "hse06_gap_between_levels_at_gamma_ev": 5.406, "failures": [], "structure_from_the_learned_potential": {"cubic_cell_side_angstrom": 10.89, "positions_angstrom": {"O": [[2.059, 1.483, 6.977], [0.132, 0.36, 8.688], [10.685, 6.813, 5.203], [8.429, 0.786, 8.264], [0.565, 2.35, 4.653], [8.831, 7.99, 6.678], [1.969, 4.456, 3.436], [8.697, 8.199, 3.761], [4.204, 2.644, 5.982], [0.234, 4.281, 6.568], [0.432, 2.007, 1.416], [3.716, 8.496, 1.279], [2.781, 4.301, 7.213], [9.191, 7.768, 0.706], [1.655, 9.792, 6.607], [4.179, 5.905, 5.287], [3.794, 6.633, 8.197], [9.386, 10.805, 10.603], [0.374, 7.595, 7.608], [9.114, 3.047, 2.245], [10.001, 4.331, 4.242], [9.727, 2.397, 10.021], [3.9, 4.15, 9.41], [7.942, 4.375, 10.864], [3.24, 0.551, 4.335], [1.117, 9.699, 4.146], [7.197, 0.147, 4.502], [0.309, 8.32, 2.233], [8.471, 5.394, 6.133], [10.157, 10.655, 5.785], [5.996, 2.052, 2.588], [4.033, 10.866, 0.368], [3.415, 8.166, 4.175], [3.252, 5.99, 0.45], [5.972, 7.834, 4.309], [0.678, 6.854, 0.204], [2.292, 9.566, 9.976], [7.394, 1.96, 0.602], [7.088, 9.943, 7.033], [10.066, 10.791, 2.634], [6.151, 7.644, 7.583], [1.444, 4.388, 0.884], [6.565, 8.217, 1.363], [5.851, 6.267, 9.878], [4.188, 0.27, 7.996], [9.816, 5.033, 9.06], [7.555, 5.456, 2.937], [5.242, 10.359, 2.806], [7.828, 3.454, 8.56], [2.397, 1.651, 9.521], [10.27, 5.848, 2.289], [5.441, 2.181, 9.243], [4.717, 8.452, 9.85], [5.782, 4.522, 7.65], [1.678, 5.475, 9.246], [6.553, 1.685, 6.611], [9.138, 2.529, 6.051], [4.314, 3.534, 3.661], [6.5, 10.547, 10.198], [3.471, 2.406, 1.325], [4.532, 6.214, 2.758], [8.019, 8.497, 9.106], [5.484, 4.541, 0.96], [1.745, 10.482, 1.854], [7.671, 10.539, 1.724], [6.797, 3.35, 4.598]], "Si": [[3.078, 5.22, 8.493], [10.425, 3.352, 5.465], [9.652, 0.874, 9.289], [8.946, 3.846, 9.679], [0.439, 9.841, 2.667], [7.579, 8.476, 7.56], [4.573, 7.032, 4.2], [10.501, 7.167, 1.361], [1.727, 5.698, 10.845], [5.157, 7.254, 8.773], [3.655, 9.342, 10.778]], "Zr": [[2.026, 10.719, 8.319], [6.083, 4.119, 9.634], [5.5, 1.84, 4.565], [3.354, 9.791, 3.11], [3.682, 2.443, 8.024], [10.222, 5.963, 7.283], [3.52, 4.3, 1.941], [2.148, 1.269, 0.556], [6.156, 0.457, 8.394], [8.375, 0.564, 6.099], [7.084, 9.258, 3.377], [0.17, 3.851, 2.511], [1.46, 0.59, 5.318], [8.94, 6.224, 4.167], [10.859, 8.637, 5.983], [7.977, 9.155, 0.059], [7.235, 3.8, 6.525], [7.159, 3.747, 2.058], [5.147, 6.882, 0.935], [5.923, 0.649, 1.127], [9.227, 1.24, 1.341], [3.156, 4.241, 5.145]]}}, "structure_relaxed_by_dft": {"cubic_cell_side_angstrom": 10.856, "positions_angstrom": {"O": [[2.102, 1.508, 6.932], [0.158, 0.405, 8.639], [10.676, 6.773, 5.208], [8.403, 0.805, 8.226], [0.532, 2.381, 4.648], [8.815, 7.899, 6.626], [1.96, 4.44, 3.438], [8.703, 8.238, 3.783], [4.185, 2.608, 5.901], [0.175, 4.27, 6.618], [0.404, 2.034, 1.414], [3.705, 8.458, 1.264], [2.779, 4.264, 7.186], [9.163, 7.781, 0.744], [1.685, 9.793, 6.544], [4.222, 5.891, 5.284], [3.8, 6.568, 8.164], [9.361, 10.794, 10.551], [0.373, 7.623, 7.603], [9.05, 3.023, 2.303], [9.926, 4.355, 4.263], [9.686, 2.42, 9.99], [3.855, 4.101, 9.446], [7.941, 4.4, 0.055], [3.251, 0.599, 4.256], [1.146, 9.717, 4.094], [7.167, 0.157, 4.477], [0.335, 8.292, 2.252], [8.382, 5.371, 6.168], [10.146, 10.625, 5.76], [5.995, 2.027, 2.582], [3.977, 10.809, 0.313], [3.425, 8.165, 4.164], [3.251, 5.985, 0.426], [5.988, 7.823, 4.29], [0.666, 6.84, 0.207], [2.3, 9.42, 9.844], [7.318, 2.017, 0.542], [7.096, 9.875, 6.991], [10.008, 10.763, 2.604], [6.154, 7.558, 7.534], [1.444, 4.376, 0.886], [6.557, 8.199, 1.355], [5.858, 6.167, 9.822], [4.194, 0.234, 7.935], [9.808, 5.085, 9.108], [7.492, 5.498, 3.004], [5.214, 10.354, 2.76], [7.791, 3.539, 8.573], [2.44, 1.636, 9.472], [10.222, 5.834, 2.301], [5.42, 2.074, 9.328], [4.746, 8.367, 9.834], [5.588, 4.198, 7.657], [1.659, 5.458, 9.205], [6.504, 1.64, 6.596], [9.067, 2.522, 6.034], [4.329, 3.555, 3.612], [6.463, 10.47, 10.163], [3.525, 2.393, 1.293], [4.516, 6.211, 2.741], [8.016, 8.432, 9.06], [5.475, 4.529, 0.983], [1.719, 10.468, 1.778], [7.622, 10.56, 1.681], [6.762, 3.32, 4.576]], "Si": [[3.069, 5.167, 8.483], [10.354, 3.369, 5.479], [9.639, 0.905, 9.243], [8.921, 3.898, 9.701], [0.432, 9.834, 2.628], [7.572, 8.404, 7.513], [4.584, 7.024, 4.187], [10.47, 7.151, 1.379], [1.718, 5.688, 10.804], [5.167, 7.176, 8.738], [3.632, 9.271, 10.708]], "Zr": [[2.06, 10.697, 8.276], [6.055, 3.998, 9.73], [5.452, 1.755, 4.512], [3.336, 9.758, 3.048], [3.761, 2.464, 7.963], [10.169, 5.982, 7.311], [3.501, 4.299, 1.924], [2.131, 1.324, 0.537], [6.14, 0.408, 8.357], [8.363, 0.552, 6.068], [7.075, 9.254, 3.33], [0.147, 3.863, 2.541], [1.481, 0.635, 5.284], [8.871, 6.254, 4.244], [0.02, 8.62, 5.942], [7.961, 9.141, 0.04], [7.156, 3.749, 6.512], [7.121, 3.762, 2.17], [5.16, 6.848, 0.914], [5.844, 0.705, 1.054], [9.16, 1.262, 1.327], [3.177, 4.231, 5.121]]}}, "run_times": ["melt and quench on the learned potential PET-MAD-S 1.6 (with VASP's single points, to correct its pressure), 6 runs (99 to 102 atoms): 6,034 to 7,211 s each on 4 vCPUs (AMD EPYC).", "r²SCAN+rVV10 relaxation in VASP, 6 runs (99 to 102 atoms): 257 to 780 s each on 16 vCPUs (AMD EPYC, Intel Xeon).", "r²SCAN response to a field in VASP, 4 runs (99 to 102 atoms): 1,126 to 2,511 s each on 16 vCPUs (AMD EPYC, Intel Xeon).", "r²SCAN+rVV10 force constants in VASP, 4 runs (99 to 102 atoms): 441 to 670 s each on 16 vCPUs (AMD EPYC, Intel Xeon).", "r²SCAN+rVV10 elastic constants in VASP, 6 runs (99 to 102 atoms): 607 to 1,264 s each on 16 vCPUs (AMD EPYC, Intel Xeon).", "HSE06 levels in VASP, 4 runs (99 to 102 atoms): 183 to 306 s each on 16 vCPUs (AMD EPYC, Intel Xeon).", "r²SCAN optical spectrum in VASP, 4 runs (99 to 102 atoms): 431 to 819 s each on 16 vCPUs (AMD EPYC, Intel Xeon)."]}